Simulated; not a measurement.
{"material": "ScAs on Si(001)", "family": "metallic compounds on silicon and germanium", "design": {"semiconductor": "Si", "face": "(001)", "contact": "ScAs"}, "name": "ScAs on Si(001)", "semiconductor": "Si", "semiconductor_face": "(001)", "contact": "ScAs", "contact_structure": "rock salt", "contact_space_group": "Fm-3m", "spin": "none, so any magnetic order is left out", "terminating_element": null, "segregated_element": null, "method": "Periodic cells of alternating semiconductor and contact, each with two interfaces and its own orientation of the contact, which takes the strain. The learned potential PET-MAD chose each cell's endings and arrangement. Our DFT code then relaxed all but the semiconductor's middle in r²SCAN (PAW, 480 eV). A barrier joins r²SCAN's Fermi level to the bulk's HSE06 band edges through the electrostatic potential in that middle, with spin–orbit coupling in the valence edge. It and the interface energy are means of the cell's two interfaces. The interface energy is against the bulk semiconductor and the strained contact, whose strain energy is the learned potential's, at the chemical potentials given, which are in the middle of any range that is left free, and against the pure element for any added atoms. That with no reservoir has each cell at the potentials that favour it least, of those that the two crystals allow. A relaxation has settled once its forces are under 0.12 eV/Å and the next step promises under 0.03 eV, or once they are under 0.35 eV/Å and two steps have gained under 0.03 eV.", "check_against_measurements": {"summary": "This method failed its comparison with measurements on such contacts. Against published barriers of 12 compound contacts on Si and Ge, half of them sputtered nitrides and most with one reading, it was 0.30 eV off (root mean square). The difference between two contacts was 0.36 eV off, which is worse than the 0.26 eV of predicting none, and had the right sign in only 7 of 18 pairs that differ by 0.2 eV or more. Three of the nitrides, including the worst miss, had an amorphous layer at the interface, which the calculation lacks, but it fails without them too. SiGe and interface energies are unchecked. So these values are this method's, and aren't known to be a real contact's.", "properties": {}}, "notes": ["arsenic's chemical potential is against its layers as r²SCAN relaxed them, which lie much further apart than in grey arsenic", "every interface is clean and at 0 K; the search lets the outer 3 to 4 Å of each crystal mix, which for a reactive metal can take up most or all of the contact, as that may be only 11 Å thick", "the search is short and can miss the lowest arrangement, and the barriers have no image lowering or band bending", "the k-mesh is shifted to leave out the zone's centre, so states at a band's very edge aren't sampled; a negative barrier means that the Fermi level lies in the band, and its size is rough", "VASP supplied the band edges' small steps from the k-mesh to the true extrema, and the spin–orbit shift"], "caution": "Some of these results are doubtful; see the notes after them.", "electron_barrier_eV": 0.19, "hole_barrier_eV": 0.93, "hse06_band_gap_eV": 1.12, "interface_energy_J_per_m2": 1.32, "interface_energy_with_no_reservoir_J_per_m2": 1.51, "values_are": "means over the cells", "cells_without_a_result": 0, "barrier_standard_error_eV": 0.13, "barrier_standard_error_is": "from the difference between a cell's two interfaces", "chemical_potentials_against_the_elements_eV": {"Si": 0.0, "Sc": -1.61, "As": -1.61}, "cells": [{"contact_face": "(100)", "contact_strains_percent": [-0.6, -0.6], "area_angstrom2": 59.2, "formula": "As20Sc21Si65", "electron_barrier_eV": 0.19, "hole_barrier_eV": 0.93, "interface_energy_J_per_m2": 1.3, "rough_electron_barriers_at_the_semiconductors_upper_and_lower_faces_from_the_field_in_its_middle_eV": [-0.01, 0.39], "k_mesh": [4, 4, 1], "largest_force_eV_per_angstrom": 0.063, "relaxation_settled": true, "thickest_mixed_layer_angstrom": 0.6, "contact_atoms": 41, "contact_atoms_over_3.6_angstrom_from_the_semiconductors": 26, "structure_from_the_learned_potential": {"lattice_angstrom": [[7.693, 0.0, 0.0], [0.0, 7.693, 0.0], [-0.011, 2.139, 36.403]], "species": ["As", "As", "As", "As", "Sc", "Sc", "Sc", "Sc", "Sc", "Sc", "Sc", "Sc", "As", "As", "As", "As", "Si", "Si", "Si", "Si", "Si", "Sc", "Si", "Si", "Si", "Si", "Si", "Si", "Si", "Si", "Si", "Si", "Si", "Si", "Si", "Si", "Si", "Si", "Si", "Si", "Si", "Si", "Si", "Si", "Si", "Si", "Si", "Si", "Si", "Si", "Si", "Si", "Si", "Si", "Si", "Si", "Si", "Si", "Si", "Si", "Si", "Si", "Si", "Si", "Si", "Si", "Si", "Si", "Si", "Si", "Si", "Si", "Si", "Si", "Si", "Si", "Si", "Si", "Si", "Si", "Si", "Si", "As", "As", "As", "As", "Sc", "Sc", "Sc", "Sc", "Sc", "Sc", "Sc", "Sc", "As", "As", "As", "As", "Sc", "As", "Sc", "As", "Sc", "As", "Sc", "As"], "cartesian_positions_angstrom": [[5.756, 5.779, -14.317], [1.947, 5.78, -14.312], [5.744, 1.933, -14.312], [1.959, 1.933, -14.308], [0.004, 3.85, -14.315], [7.697, 0.016, -14.315], [3.852, 3.865, -14.287], [3.853, 7.692, -14.287], [5.899, 5.777, -11.623], [1.8, 5.777, -11.619], [5.863, 1.932, -11.625], [1.837, 1.931, -11.621], [0.004, 3.836, -11.573], [0.004, 0.027, -11.57], [3.85, 7.726, -11.214], [3.85, 3.831, -11.213], [3.851, 5.779, -9.624], [1.618, 5.774, -8.849], [6.084, 5.777, -8.854], [6.495, 1.926, -8.842], [1.204, 1.926, -8.846], [3.85, 1.929, -8.911], [1.866, 3.847, -7.514], [5.836, 3.848, -7.516], [1.865, 7.702, -7.512], [5.832, 7.701, -7.512], [3.85, 3.818, -6.17], [3.848, 0.029, -6.168], [0.003, 3.841, -6.074], [0.001, 0.007, -6.074], [3.846, 5.77, -4.76], [3.846, 1.923, -4.76], [0.0, 5.77, -4.76], [0.0, 1.923, -4.76], [5.77, 1.923, -3.4], [5.77, 5.77, -3.4], [1.923, 1.923, -3.4], [1.923, 5.77, -3.4], [5.77, 3.846, -2.04], [5.77, 7.693, -2.04], [1.923, 3.846, -2.04], [1.923, 7.693, -2.04], [0.0, 0.0, -0.68], [0.0, 3.846, -0.68], [3.846, 0.0, -0.68], [3.846, 3.846, -0.68], [0.0, 1.923, 0.68], [0.0, 5.77, 0.68], [3.846, 1.923, 0.68], [3.846, 5.77, 0.68], [1.923, 5.77, 2.04], [1.923, 1.923, 2.04], [5.77, 5.77, 2.04], [5.77, 1.923, 2.04], [1.923, 7.693, 3.4], [1.923, 3.846, 3.4], [5.77, 7.693, 3.4], [5.77, 3.846, 3.4], [3.846, 3.846, 4.76], [3.846, 0.0, 4.76], [0.0, 3.846, 4.76], [0.0, 0.0, 4.76], [3.873, 5.769, 6.122], [3.873, 1.923, 6.122], [7.662, 5.769, 6.123], [7.662, 1.923, 6.122], [1.921, 1.939, 7.403], [1.921, 5.786, 7.403], [5.767, 1.9, 7.557], [5.767, 5.748, 7.558], [1.92, 0.02, 8.734], [1.92, 3.866, 8.733], [5.766, 7.666, 8.959], [5.766, 3.818, 8.958], [0.091, 7.659, 10.21], [0.091, 3.813, 10.21], [3.746, 7.659, 10.212], [3.746, 3.813, 10.211], [0.703, 1.89, 11.428], [0.703, 5.736, 11.428], [3.131, 5.734, 11.434], [3.131, 1.887, 11.433], [7.666, 2.192, 13.666], [7.666, 6.038, 13.666], [3.856, 2.192, 13.671], [3.856, 6.039, 13.671], [1.916, 0.282, 14.01], [1.916, 4.128, 14.011], [5.761, 0.258, 13.999], [5.761, 4.104, 13.999], [0.007, 5.992, 16.648], [0.008, 2.147, 16.648], [3.825, 2.146, 16.66], [3.825, 5.992, 16.66], [5.761, 4.071, 16.587], [5.762, 0.224, 16.586], [1.916, 0.229, 16.612], [1.916, 4.076, 16.612], [1.919, 4.075, 19.368], [7.684, 5.997, 19.338], [1.918, 0.229, 19.364], [7.684, 2.152, 19.338], [5.76, 4.073, 19.358], [3.842, 5.999, 19.353], [5.762, 0.227, 19.354], [3.842, 2.151, 19.353]]}, "structure_relaxed_in_r2scan": {"lattice_angstrom": [[7.693, 0.0, 0.0], [0.0, 7.693, 0.0], [-0.012, 2.16, 36.438]], "species": ["As", "As", "As", "As", "Sc", "Sc", "Sc", "Sc", "Sc", "Sc", "Sc", "Sc", "As", "As", "As", "As", "Si", "Si", "Si", "Si", "Si", "Sc", "Si", "Si", "Si", "Si", "Si", "Si", "Si", "Si", "Si", "Si", "Si", "Si", "Si", "Si", "Si", "Si", "Si", "Si", "Si", "Si", "Si", "Si", "Si", "Si", "Si", "Si", "Si", "Si", "Si", "Si", "Si", "Si", "Si", "Si", "Si", "Si", "Si", "Si", "Si", "Si", "Si", "Si", "Si", "Si", "Si", "Si", "Si", "Si", "Si", "Si", "Si", "Si", "Si", "Si", "Si", "Si", "Si", "Si", "Si", "Si", "As", "As", "As", "As", "Sc", "Sc", "Sc", "Sc", "Sc", "Sc", "Sc", "Sc", "As", "As", "As", "As", "Sc", "As", "Sc", "As", "Sc", "As", "Sc", "As"], "cartesian_positions_angstrom": [[5.762, 5.775, -14.327], [1.939, 5.775, -14.32], [5.751, 1.928, -14.327], [1.95, 1.929, -14.32], [0.001, 3.849, -14.341], [7.694, 0.011, -14.34], [3.853, 3.859, -14.333], [3.853, 7.694, -14.336], [5.88, 5.776, -11.672], [1.817, 5.776, -11.668], [5.879, 1.93, -11.676], [1.818, 1.93, -11.672], [0.002, 3.85, -11.542], [0.002, 0.01, -11.542], [3.849, 7.737, -11.212], [3.849, 3.816, -11.216], [3.851, 5.777, -9.584], [1.582, 5.773, -8.884], [6.12, 5.774, -8.885], [6.495, 1.926, -8.857], [1.204, 1.926, -8.854], [3.851, 1.929, -9.021], [1.868, 3.853, -7.52], [5.828, 3.853, -7.521], [1.868, 7.692, -7.52], [5.829, 7.692, -7.521], [3.848, 3.822, -6.165], [3.848, 0.026, -6.165], [0.001, 3.842, -6.086], [0.001, 0.006, -6.085], [3.846, 5.77, -4.76], [3.846, 1.923, -4.76], [0.0, 5.77, -4.76], [0.0, 1.923, -4.76], [5.77, 1.923, -3.4], [5.77, 5.77, -3.4], [1.923, 1.923, -3.4], [1.923, 5.77, -3.4], [5.77, 3.846, -2.04], [5.77, 7.693, -2.04], [1.923, 3.846, -2.04], [1.923, 7.693, -2.04], [0.0, 0.0, -0.68], [0.0, 3.846, -0.68], [3.846, 0.0, -0.68], [3.846, 3.846, -0.68], [0.0, 1.923, 0.68], [0.0, 5.77, 0.68], [3.846, 1.923, 0.68], [3.846, 5.77, 0.68], [1.923, 5.77, 2.04], [1.923, 1.923, 2.04], [5.77, 5.77, 2.04], [5.77, 1.923, 2.04], [1.923, 7.693, 3.4], [1.923, 3.846, 3.4], [5.77, 7.693, 3.4], [5.77, 3.846, 3.4], [3.846, 3.846, 4.76], [3.846, 0.0, 4.76], [0.0, 3.846, 4.76], [0.0, 0.0, 4.76], [3.877, 5.767, 6.121], [3.876, 1.92, 6.121], [7.66, 5.767, 6.121], [7.66, 1.92, 6.121], [1.922, 1.922, 7.41], [1.922, 5.768, 7.41], [5.768, 1.894, 7.553], [5.768, 5.741, 7.553], [1.922, -0.001, 8.739], [1.921, 3.846, 8.739], [5.767, 7.655, 8.944], [5.767, 3.808, 8.944], [0.084, 7.633, 10.209], [0.084, 3.786, 10.209], [3.758, 7.632, 10.211], [3.757, 3.786, 10.211], [0.707, 1.865, 11.447], [0.707, 5.711, 11.448], [3.132, 5.711, 11.449], [3.132, 1.864, 11.448], [7.676, 2.246, 13.724], [7.676, 6.093, 13.723], [3.85, 2.246, 13.726], [3.849, 6.092, 13.726], [1.917, 0.346, 14.063], [1.916, 4.192, 14.064], [5.762, 0.305, 14.027], [5.763, 4.152, 14.028], [-0.017, 6.015, 16.699], [-0.017, 2.171, 16.7], [3.849, 2.17, 16.71], [3.849, 6.017, 16.71], [5.762, 4.097, 16.626], [5.762, 0.251, 16.626], [1.916, 0.249, 16.646], [1.917, 4.095, 16.647], [1.916, 4.093, 19.397], [7.689, 6.016, 19.379], [1.918, 0.246, 19.395], [7.689, 2.168, 19.379], [5.763, 4.09, 19.374], [3.837, 6.015, 19.39], [5.761, 0.243, 19.372], [3.837, 2.169, 19.389]]}}, {"contact_face": "(100)", "contact_strains_percent": [-0.6, -0.6], "area_angstrom2": 74.0, "formula": "As25Sc26Si80", "electron_barrier_eV": 0.19, "hole_barrier_eV": 0.93, "interface_energy_J_per_m2": 1.34, "rough_electron_barriers_at_the_semiconductors_upper_and_lower_faces_from_the_field_in_its_middle_eV": [0.36, 0.02], "k_mesh": [4, 4, 1], "largest_force_eV_per_angstrom": 0.046, "relaxation_settled": true, "thickest_mixed_layer_angstrom": 0.4, "contact_atoms": 51, "contact_atoms_over_3.6_angstrom_from_the_semiconductors": 32, "structure_from_the_learned_potential": {"lattice_angstrom": [[3.846, 7.693, 0.0], [-7.693, 3.846, 0.0], [2.394, 2.125, 36.07]], "species": ["As", "As", "As", "As", "Sc", "Sc", "As", "Sc", "Sc", "Sc", "Sc", "Sc", "Sc", "Sc", "Sc", "As", "As", "As", "As", "As", "Si", "Si", "Si", "Si", "Si", "Sc", "Si", "Si", "Si", "Si", "Si", "Si", "Si", "Si", "Si", "Si", "Si", "Si", "Si", "Si", "Si", "Si", "Si", "Si", "Si", "Si", "Si", "Si", "Si", "Si", "Si", "Si", "Si", "Si", "Si", "Si", "Si", "Si", "Si", "Si", "Si", "Si", "Si", "Si", "Si", "Si", "Si", "Si", "Si", "Si", "Si", "Si", "Si", "Si", "Si", "Si", "Si", "Si", "Si", "Si", "Si", "Si", "Si", "Si", "Si", "Si", "Si", "Si", "Si", "Si", "Si", "Si", "Si", "Si", "Si", "Si", "Si", "Si", "Si", "Si", "Si", "As", "As", "As", "As", "As", "Sc", "Sc", "Sc", "Sc", "Sc", "Sc", "Sc", "Sc", "Sc", "Sc", "As", "As", "As", "As", "As", "Sc", "As", "Sc", "As", "Sc", "As", "Sc", "As", "Sc", "As"], "cartesian_positions_angstrom": [[-6.869, 4.072, -15.352], [-0.737, 8.698, -15.353], [-1.476, 3.33, -15.326], [-3.785, 6.4, -15.312], [-3.42, 9.074, -15.384], [1.972, 8.3, -15.351], [1.594, 5.589, -15.301], [-1.075, 6.02, -15.355], [-4.18, 3.706, -15.334], [1.199, 2.909, -15.327], [-6.9, 4.109, -12.689], [-1.491, 3.25, -12.697], [-0.644, 8.718, -12.68], [-3.805, 6.364, -12.633], [1.6, 5.655, -12.612], [1.976, 8.286, -12.617], [-4.179, 3.71, -12.566], [-3.385, 9.126, -12.415], [-1.08, 5.965, -12.375], [1.17, 2.964, -12.29], [0.27, 1.574, -10.374], [-0.146, 6.472, -10.162], [-3.817, 8.843, -10.101], [-0.029, 8.855, -10.054], [-3.855, 6.46, -9.951], [-4.002, 3.813, -9.897], [-1.785, 1.903, -9.075], [1.881, 5.762, -9.019], [-1.956, 9.502, -8.777], [-1.924, 5.861, -8.752], [-5.801, 5.852, -8.755], [1.99, 7.706, -7.605], [-1.926, 3.798, -7.577], [-5.757, 3.835, -7.482], [1.846, 3.933, -7.464], [-1.918, 7.692, -7.293], [0.089, 7.698, -6.117], [-3.824, 3.829, -6.143], [-3.907, 7.706, -6.084], [-7.696, 3.836, -6.14], [-0.05, 3.853, -6.117], [0.0, 9.616, -4.76], [-3.846, 5.77, -4.76], [-3.846, 9.616, -4.76], [0.0, 1.923, -4.76], [0.0, 5.77, -4.76], [1.923, 5.77, -3.4], [-1.923, 1.923, -3.4], [-1.923, 5.77, -3.4], [-1.923, 9.616, -3.4], [-5.77, 5.77, -3.4], [1.923, 7.693, -2.04], [-1.923, 3.846, -2.04], [-1.923, 7.693, -2.04], [-5.77, 3.846, -2.04], [-5.77, 7.693, -2.04], [-3.846, 7.693, -0.68], [-7.693, 3.846, -0.68], [0.0, 3.846, -0.68], [0.0, 7.693, -0.68], [-3.846, 3.846, -0.68], [-3.846, 9.616, 0.68], [0.0, 1.923, 0.68], [0.0, 5.77, 0.68], [0.0, 9.616, 0.68], [-3.846, 5.77, 0.68], [-1.923, 5.77, 2.04], [-1.923, 9.616, 2.04], [-5.77, 5.77, 2.04], [1.923, 5.77, 2.04], [-1.923, 1.923, 2.04], [-1.923, 7.693, 3.4], [-5.77, 3.846, 3.4], [-5.77, 7.693, 3.4], [1.923, 7.693, 3.4], [-1.923, 3.846, 3.4], [0.0, 3.846, 4.76], [0.0, 7.693, 4.76], [-3.846, 3.846, 4.76], [-3.846, 7.693, 4.76], [-3.846, 11.539, 4.76], [-0.046, 5.761, 6.162], [-0.043, 9.619, 6.09], [-3.742, 5.772, 6.135], [-3.908, 9.597, 6.126], [0.037, 1.936, 6.105], [-1.943, 1.99, 7.394], [-5.67, 5.78, 7.418], [-1.979, 9.544, 7.456], [1.857, 5.753, 7.518], [-1.89, 5.747, 7.676], [-5.775, 3.817, 8.699], [1.933, 7.777, 8.717], [1.926, 3.802, 8.863], [-1.946, 7.728, 9.013], [-1.933, 3.748, 9.023], [0.021, 0.491, 9.946], [0.061, 2.882, 10.04], [0.122, 8.421, 10.085], [-3.988, 3.115, 10.078], [-3.927, 7.417, 10.297], [-4.125, 8.926, 12.242], [1.226, 8.169, 12.307], [-4.821, 3.518, 12.31], [0.562, 2.816, 12.394], [-1.734, 5.823, 12.479], [-2.123, 3.211, 12.567], [-7.572, 3.903, 12.552], [-1.452, 8.474, 12.595], [-4.398, 6.185, 12.612], [0.886, 5.485, 12.651], [-4.092, 8.873, 15.251], [1.268, 8.148, 15.26], [-1.783, 5.823, 15.248], [-4.846, 3.506, 15.266], [0.511, 2.744, 15.269], [-7.561, 3.887, 15.219], [-2.166, 3.123, 15.236], [-1.416, 8.529, 15.25], [0.929, 5.449, 15.266], [-4.494, 6.196, 15.263], [-1.403, 8.51, 18.001], [-4.868, 3.513, 17.98], [-7.558, 3.894, 17.993], [0.52, 2.74, 17.981], [-2.165, 3.135, 17.983], [-1.779, 5.824, 17.993], [-4.474, 6.211, 17.992], [-4.091, 8.901, 17.998], [0.909, 5.438, 18.001], [1.293, 8.131, 17.99]]}, "structure_relaxed_in_r2scan": {"lattice_angstrom": [[3.846, 7.693, 0.0], [-7.693, 3.846, 0.0], [2.397, 2.126, 36.051]], "species": ["As", "As", "As", "As", "Sc", "Sc", "As", "Sc", "Sc", "Sc", "Sc", "Sc", "Sc", "Sc", "Sc", "As", "As", "As", "As", "As", "Si", "Si", "Si", "Si", "Si", "Sc", "Si", "Si", "Si", "Si", "Si", "Si", "Si", "Si", "Si", "Si", "Si", "Si", "Si", "Si", "Si", "Si", "Si", "Si", "Si", "Si", "Si", "Si", "Si", "Si", "Si", "Si", "Si", "Si", "Si", "Si", "Si", "Si", "Si", "Si", "Si", "Si", "Si", "Si", "Si", "Si", "Si", "Si", "Si", "Si", "Si", "Si", "Si", "Si", "Si", "Si", "Si", "Si", "Si", "Si", "Si", "Si", "Si", "Si", "Si", "Si", "Si", "Si", "Si", "Si", "Si", "Si", "Si", "Si", "Si", "Si", "Si", "Si", "Si", "Si", "Si", "As", "As", "As", "As", "As", "Sc", "Sc", "Sc", "Sc", "Sc", "Sc", "Sc", "Sc", "Sc", "Sc", "As", "As", "As", "As", "As", "Sc", "As", "Sc", "As", "Sc", "As", "Sc", "As", "Sc", "As"], "cartesian_positions_angstrom": [[-6.874, 4.07, -15.35], [-0.736, 8.696, -15.356], [-1.482, 3.322, -15.33], [-3.791, 6.399, -15.326], [-3.421, 9.071, -15.409], [1.973, 8.301, -15.361], [1.592, 5.6, -15.307], [-1.089, 6.012, -15.37], [-4.186, 3.703, -15.346], [1.197, 2.902, -15.34], [-6.909, 4.107, -12.697], [-1.491, 3.277, -12.72], [-0.635, 8.722, -12.711], [-3.806, 6.364, -12.67], [1.599, 5.647, -12.666], [1.978, 8.297, -12.582], [-4.18, 3.712, -12.576], [-3.384, 9.116, -12.406], [-1.084, 5.982, -12.376], [1.165, 2.954, -12.31], [0.244, 1.554, -10.361], [-0.138, 6.464, -10.141], [-3.804, 8.858, -10.081], [-0.032, 8.827, -10.04], [-3.858, 6.477, -9.951], [-3.989, 3.797, -9.946], [-1.793, 1.913, -9.083], [1.893, 5.759, -8.992], [-1.949, 9.499, -8.752], [-1.931, 5.858, -8.743], [-5.812, 5.843, -8.769], [1.988, 7.71, -7.602], [-1.917, 3.798, -7.566], [-5.765, 3.838, -7.478], [1.86, 3.918, -7.46], [-1.918, 7.686, -7.287], [0.09, 7.696, -6.116], [-3.823, 3.83, -6.142], [-3.905, 7.704, -6.081], [-7.699, 3.839, -6.136], [-0.039, 3.852, -6.116], [0.0, 9.616, -4.76], [-3.846, 5.77, -4.76], [-3.846, 9.616, -4.76], [0.0, 1.923, -4.76], [0.0, 5.77, -4.76], [1.923, 5.77, -3.4], [-1.923, 1.923, -3.4], [-1.923, 5.77, -3.4], [-1.923, 9.616, -3.4], [-5.77, 5.77, -3.4], [1.923, 7.693, -2.04], [-1.923, 3.846, -2.04], [-1.923, 7.693, -2.04], [-5.77, 3.846, -2.04], [-5.77, 7.693, -2.04], [-3.846, 7.693, -0.68], [-7.693, 3.846, -0.68], [0.0, 3.846, -0.68], [0.0, 7.693, -0.68], [-3.846, 3.846, -0.68], [-3.846, 9.616, 0.68], [0.0, 1.923, 0.68], [0.0, 5.77, 0.68], [0.0, 9.616, 0.68], [-3.846, 5.77, 0.68], [-1.923, 5.77, 2.04], [-1.923, 9.616, 2.04], [-5.77, 5.77, 2.04], [1.923, 5.77, 2.04], [-1.923, 1.923, 2.04], [-1.923, 7.693, 3.4], [-5.77, 3.846, 3.4], [-5.77, 7.693, 3.4], [1.923, 7.693, 3.4], [-1.923, 3.846, 3.4], [0.0, 3.846, 4.76], [0.0, 7.693, 4.76], [-3.846, 3.846, 4.76], [-3.846, 7.693, 4.76], [-3.846, 11.539, 4.76], [-0.047, 5.762, 6.152], [-0.045, 9.619, 6.093], [-3.75, 5.774, 6.129], [-3.908, 9.599, 6.121], [0.033, 1.934, 6.112], [-1.947, 1.969, 7.397], [-5.672, 5.781, 7.416], [-1.98, 9.552, 7.451], [1.856, 5.748, 7.503], [-1.898, 5.746, 7.66], [-5.782, 3.824, 8.698], [1.93, 7.758, 8.722], [1.929, 3.812, 8.852], [-1.96, 7.729, 8.992], [-1.929, 3.741, 9.007], [0.017, 0.486, 9.947], [0.071, 2.875, 10.017], [0.104, 8.41, 10.063], [-3.996, 3.11, 10.057], [-3.924, 7.401, 10.28], [-4.105, 8.924, 12.234], [1.258, 8.172, 12.332], [-4.828, 3.529, 12.31], [0.564, 2.819, 12.389], [-1.733, 5.836, 12.441], [-2.117, 3.212, 12.59], [-7.58, 3.915, 12.582], [-1.43, 8.489, 12.613], [-4.388, 6.193, 12.624], [0.896, 5.487, 12.661], [-4.092, 8.882, 15.267], [1.281, 8.136, 15.271], [-1.785, 5.827, 15.267], [-4.853, 3.515, 15.28], [0.512, 2.738, 15.29], [-7.55, 3.892, 15.232], [-2.17, 3.129, 15.231], [-1.402, 8.528, 15.246], [0.918, 5.44, 15.258], [-4.487, 6.203, 15.261], [-1.401, 8.507, 17.989], [-4.864, 3.511, 17.972], [-7.562, 3.89, 17.986], [0.52, 2.743, 17.976], [-2.165, 3.133, 17.97], [-1.782, 5.821, 17.977], [-4.477, 6.213, 17.99], [-4.092, 8.896, 17.985], [0.91, 5.44, 17.997], [1.292, 8.13, 17.979]]}}], "notes_on_the_results": {"notes": ["at electron barriers under 0.11 eV the Fermi level is inside r²SCAN's own conduction band, whose electrons may hold the barrier up", "the search could add or remove atoms at the chemical potentials given, as if from a reservoir, and the interface energy includes what that gained; had the two crystals been their only source, with pure elements left over, the same cells would give 1.51 J/m², or less if those elements reacted in turn"]}, "run_times": ["structure search with the learned potential PET-MAD, 2 runs (106 to 131 atoms): 274 to 627 s each on 16 vCPUs (AMD EPYC).", "r²SCAN relaxation in our DFT code, 2 runs (106 to 131 atoms): 48 to 65 s each on 16 vCPUs (AMD EPYC).", "r²SCAN single point in our DFT code (106 atoms): 208 s on 16 vCPUs (AMD EPYC).", "r²SCAN single point in our DFT code (131 atoms): 139 s on 16 vCPUs (AMD EPYC)."]}